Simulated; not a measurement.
{"material": "A free film of hexagonal (P-3m1) La2O3 with (01-11) faces, 6 layers of cations thick, in a 2×1 cell, at its crystal's own lattice, with 3 × (H2O taken up) on each face of the cell", "series": ["A free film of hexagonal (P-3m1) La2O3 with (01-11) faces, 6 layers of cations thick, in a 2×1 cell, at its crystal's own lattice, with n × (H2O taken up) on each face of the cell. What changes is the number n.", "A free film of hexagonal (P-3m1) La2O3 with (01-11) faces, 6 layers of cations thick, in a 2×1 cell, at its crystal's own lattice, with both faces ended alike. What changes is the ending."], "method": "Plane-wave PAW DFT in VASP 6.6.1, with static nuclei and a 600 eV cutoff, on a neutral periodic film of La24O42H12 with 14 Å of vacuum and a dipole correction. It was cut from the crystal's r²SCAN+rVV10 structure (indexed on a cell of 3.927, 3.927 and 6.079 Å at 90.0°, 90.0° and 120.0°), with a face of 7.855 × 7.237 Å at 74.3°. Energies are on a 1×2 k-mesh that is shifted off Γ. Levels are on a 2×2 one with Γ, which can miss a band's edge, and so are HSE06's energies, as differences from r²SCAN+rVV10's. One-shot HSE06 is HSE06's energy and levels on r²SCAN+rVV10's orbitals, without self-consistency. There is no vibrational energy, substrate or electrode. The learned potential PET-MAD, with an electrostatic term of ours, relaxed 759 arrangements of a face on 1 cut of the crystal, with the inside held, and then 48 whole films. With its steps, r²SCAN+rVV10 relaxed 4 structures, and this is the lowest that keeps the phase. The others ended +0.09, +0.10 and +0.11 eV from it. No larger cell was searched, and no other phase unless the film fell into it. Its cations were cut only as they can be in the face's smallest cell. Every atom was free, with no symmetry. The other functionals' values are single points on that structure and on its crystal's. By our own marks, a film keeps its phase if at most a twentieth of its middle layers' bonds break, as few are new, and as vectors they lie within 0.35 Å of the crystal's on average. A bond that moves by over 1.2 Å counts as broken.", "known_errors": ["r²SCAN+rVV10's adsorption energies of water, with no vibrations, against 10 heats measured on oxides' powders: 39% off on average (our mark is 25%), and 10 are too large in size; the changes between them are 59% off (mark 50%), and 26 of 33 go the right way. This missed our marks.", "r²SCAN+rVV10's adsorption energies of water and ammonia, with no vibrations, against 6 from thermal desorption off single faces of TiO2 and MgO: 24% off on average (our mark is 25%), and 5 are too large in size; the changes between them are 40% off (mark 50%), and 6 of 6 go the right way. This met our marks.", "r²SCAN+rVV10's surface energies with water, against 7 measured on powders: 62% off on average (our mark is 25%), and 0 are too large in size; the changes between them are 92% off (mark 50%), and 13 of 17 go the right way. This missed our marks.", "The crystals' ionisation energies in HSE06, one-shot or self-consistent, against 9 from photoemission on oxides and GaN: 7% off on average (our mark is 10%), and 3 are too large in size; the changes between them are 71% off (mark 50%), and 24 of 27 go the right way. This missed our marks.", "A search with twice the effort, from another seed, found a lower form, by over 0.02 J/m², in 3 of 34 films with an ending or moved ions that keep their phase. The largest gain was 0.09 J/m², or 8% of their mean surface energy.", "The records give the forms so found, but a film with no such start may have missed as much.", "With hydrogen on the faces, the levels depend on which of several nearly tied arrangements is lowest. In 33 of our first 94 watered films with several forms, those within 0.1 eV of each other differed by over 0.5 eV in the vacuum's step, and by up to 1.9 eV, or 30% of an ionisation energy.", "In PBEsol, Quantum ESPRESSO's energies for each area differ from VASP's by 1.1% on average, in 82 of our bare films.", "On average over the 28 of our bare La2O3 films that had both, one-shot HSE06 differs from self-consistent HSE06 by 0.1% in the energy for each area, +0.13 eV (+2.4%) in the ionisation energy and +0.15 eV (+3.5%) in the gap."], "thickness_at_the_crystal's_density_nm": 1.78, "r²SCAN+rVV10_phase": "Of the 96 bonds that its middle has as cut, it has broken 0, and it has made 0 new. As vectors they lie 0.09 Å from the crystal's. The coordination there is 5.9. So it keeps its phase.", "energies": {"about": "The film's energy over that of its crystal and the gases, for the area of its two faces, so it's their mean. The cell takes up 6 H2O, as free molecules at 0 K.", "surface_energy_J_per_m2": {"r²SCAN+rVV10": -0.325, "r²SCAN": -0.4, "PBEsol": -0.357, "LDA": -0.502, "one-shot HSE06": -0.361}, "the_compound's_usual_phase": "hexagonal (P-3m1)", "the_film's_energy_over_that_phase's_crystal_and_the_gases_meV_per_cation": {"r²SCAN+rVV10": -92.6, "r²SCAN": -113.8, "PBEsol": -101.7, "LDA": -143.0, "one-shot HSE06": -102.6}, "coverage": "5.48 × (H2O taken up) per nm²", "energy_of_the_change_from_the_bare_film_eV": {"for": "each (H2O taken up)", "r²SCAN+rVV10": -1.432, "r²SCAN": -1.311, "PBEsol": -1.227, "LDA": -1.546, "one-shot HSE06": -1.177, "methods_agree_on_the_sign": "yes"}}, "r²SCAN+rVV10_stress": {"about": "The film's stress beyond its crystal's, as the mean of its two faces. It's positive where a face would shrink, and x is along the cell's first axis.", "surface_stress_N_per_m": {"xx": 1.08, "yy": 0.82, "xy": -0.17}}, "levels_eV": {"the_top's_vacuum_over_the_bottom's": {"r²SCAN+rVV10": 0.0, "r²SCAN": 0.0, "PBEsol": 0.0, "LDA": 0.0}, "about_the_edges": "Against the vacuum beside each face. The film's own edges are its last filled and first empty levels, wherever in the film they lie. The crystal's edges are those of the bulk, placed by the mean potential at the middle layers' cations, so they leave out surface states and confinement.", "the_film's_own_edges": {"r²SCAN+rVV10": {"top": {"ionisation_energy": 5.47, "electron_affinity": 1.23}, "bottom": {"ionisation_energy": 5.47, "electron_affinity": 1.23}, "gap": 4.24}, "one-shot HSE06": {"top": {"ionisation_energy": 6.19, "electron_affinity": 0.75}, "bottom": {"ionisation_energy": 6.19, "electron_affinity": 0.75}, "gap": 5.44}}, "the_crystal's_edges": {"r²SCAN+rVV10": {"top": {"ionisation_energy": 5.51, "electron_affinity": 1.26}, "bottom": {"ionisation_energy": 5.51, "electron_affinity": 1.26}, "gap": 4.25}, "one-shot HSE06": {"top": {"ionisation_energy": 6.23, "electron_affinity": 0.73}, "bottom": {"ionisation_energy": 6.23, "electron_affinity": 0.73}, "gap": 5.5}}, "change_in_the_crystal's_ionisation_energy_from_the_bare_film_as_the_faces'_mean": {"r²SCAN+rVV10": 0.25, "one-shot HSE06": 0.26, "methods_agree_on_the_sign": "yes"}}, "r²SCAN+rVV10_structure": {"about": "Coordinations are Hoppe's effective ones, with their weighted bond lengths. An anion's charge is Bader's, with its hydrogens'. A face's anions are those down to 1.2 Å under its outer layer of cations.", "space_group_within_0.05_A": "P-1", "its_cut_leaves_two_like_faces": true, "the_crystal": {"coordination": 6.0, "bond_A": 2.45, "bader_charge_e": 2.08, "anions": ["4 O on 4 cations at 2.38 Å, -1.36 e", "2 O on 6 cations at 2.71 Å, -1.43 e"]}, "layers_of_cations_from_the_top": {"coordination": [6.3, 6.0, 5.9, 5.9, 6.0, 6.3], "bond_A": [2.479, 2.446, 2.45, 2.45, 2.446, 2.479], "bader_charge_e": [2.13, 2.09, 2.08, 2.08, 2.09, 2.13]}, "spacings_between_them_A": [3.012, 3.019, 2.952, 3.019, 3.012], "their_changes_from_the_crystal's_percent": [1.5, 1.7, -0.5, 1.7, 1.5], "each_face's_anions_and_any_foreign_ones_inside": {"top": ["1 O on 3 cations at 2.33 Å, -1.35 e", "2 O on 4 cations at 2.39 Å, -1.36 e", "1 O on 5 cations at 2.59 Å, -1.39 e", "2 OH on 2 cations at 2.54 Å, -0.76 e", "1 OH on 3 cations at 2.57 Å, -0.76 e", "1 OH on 5 cations at 2.73 Å, -0.77 e", "1 OH2 on 2 cations at 2.89 Å, -0.05 e"], "bottom": ["1 O on 3 cations at 2.33 Å, -1.35 e", "2 O on 4 cations at 2.39 Å, -1.36 e", "1 O on 5 cations at 2.59 Å, -1.39 e", "2 OH on 2 cations at 2.54 Å, -0.76 e", "1 OH on 3 cations at 2.57 Å, -0.76 e", "1 OH on 5 cations at 2.73 Å, -0.77 e", "1 OH2 on 2 cations at 2.89 Å, -0.05 e"]}, "cell_A": [[7.855, 0.0, 0.0], [1.964, 6.965, 0.0], [0.0, 0.0, 34.0]], "fractional_positions": {"H": "0.3565 0.5513 0.7936; 0.7645 0.5649 0.7905; 0.0546 0.4370 0.7822; 0.4698 0.0622 0.7820; 0.1157 0.2141 0.7804; 0.5889 0.6035 0.7388; 0.1463 0.4523 0.2611; 0.6191 0.8414 0.2196; 0.2652 0.9935 0.2179; 0.6804 0.6186 0.2178; 0.9702 0.4910 0.2094; 0.3789 0.5045 0.2064", "O": "0.1623 0.3259 0.7786; 0.8525 0.5763 0.7716; 0.4096 0.5800 0.7697; 0.4933 0.0334 0.7546; 0.9957 0.0443 0.7473; 0.5981 0.6218 0.7105; 0.1004 0.6270 0.7092; 0.6932 0.1936 0.6965; 0.2085 0.1834 0.6929; 0.7932 0.8244 0.6601; 0.2978 0.8209 0.6577; 0.9012 0.3833 0.6372; 0.4041 0.3852 0.6349; 0.0054 0.9682 0.6036; 0.5115 0.9645 0.6033; 0.6085 0.5696 0.5716; 0.1066 0.5666 0.5710; 0.2137 0.1456 0.5421; 0.7120 0.1491 0.5407; 0.3217 0.7149 0.5171; 0.8200 0.7143 0.5169; 0.9151 0.3415 0.4831; 0.4133 0.3409 0.4829; 0.0232 0.9065 0.4592; 0.5214 0.9103 0.4579; 0.6285 0.4891 0.4289; 0.1267 0.4861 0.4284; 0.2237 0.0913 0.3967; 0.7298 0.0876 0.3963; 0.3309 0.6706 0.3651; 0.8341 0.6725 0.3627; 0.4372 0.2349 0.3422; 0.9419 0.2314 0.3399; 0.5267 0.8723 0.3071; 0.0419 0.8621 0.3034; 0.6348 0.4286 0.2907; 0.1370 0.4339 0.2894; 0.7394 0.0114 0.2527; 0.2418 0.0222 0.2454; 0.3256 0.4757 0.2303; 0.8823 0.4795 0.2283; 0.5726 0.7296 0.2214", "La": "0.8010 0.8732 0.7283; 0.2685 0.8674 0.7261; 0.3974 0.3514 0.7158; 0.9189 0.3444 0.7128; 0.0862 0.6558 0.6388; 0.5873 0.6558 0.6380; 0.7159 0.1266 0.6275; 0.2206 0.1234 0.6244; 0.3982 0.4087 0.5507; 0.8971 0.4063 0.5505; 0.0293 0.8781 0.5364; 0.5301 0.8805 0.5360; 0.2050 0.1753 0.4639; 0.7058 0.1777 0.4636; 0.8380 0.6495 0.4495; 0.3368 0.6471 0.4493; 0.5146 0.9325 0.3755; 0.0192 0.9292 0.3725; 0.1478 0.4000 0.3619; 0.6489 0.4000 0.3611; 0.8162 0.7114 0.2871; 0.3377 0.7044 0.2842; 0.4667 0.1883 0.2738; 0.9342 0.1825 0.2716"}}, "run_times": ["a crystal's r²SCAN+rVV10 relaxation in VASP, with steps from PET-MAD (5 atoms): 461 s on 8 vCPUs (AMD EPYC).", "a search of the faces with the learned potential PET-MAD, 5 runs (30 to 78 atoms): 106 to 950 s each on 16 vCPUs (AMD EPYC).", "a film's r²SCAN+rVV10 relaxation in VASP, with steps from PET-MAD (30 atoms): 1,493 s on 16 vCPUs (AMD EPYC).", "a film's r²SCAN+rVV10 relaxation in VASP, with steps from PET-MAD, 7 runs (78 atoms): 864 to 2,392 s each on 32 vCPUs (AMD EPYC, Intel Xeon).", "relaxations with the learned potential PET-MAD (78 atoms): 40 s on 8 vCPUs (Intel Xeon).", "a film's single points in VASP, in r²SCAN+rVV10, r²SCAN, PBEsol and the LDA, with Bader's charges by critic2 (78 atoms): 1,919 s on 32 vCPUs (AMD EPYC).", "a film's one-shot HSE06 single point in VASP, after one in r²SCAN+rVV10 (78 atoms): 5,739 s on 32 vCPUs (Intel Xeon).", "a crystal's single points in VASP, in r²SCAN+rVV10, r²SCAN, PBEsol and the LDA, with Bader's charges by critic2, 3 runs (5 to 10 atoms): 144 to 205 s each on 8 vCPUs (AMD EPYC, Intel Xeon).", "a crystal's one-shot HSE06 single point in VASP, after one in r²SCAN+rVV10, 3 runs (5 to 10 atoms): 117 to 277 s each on 8 vCPUs (AMD EPYC).", "a film's single points in VASP, in r²SCAN+rVV10, r²SCAN, PBEsol and the LDA, with Bader's charges by critic2 (30 atoms): 619 s on 16 vCPUs (Intel Xeon).", "a film's one-shot HSE06 single point in VASP, after one in r²SCAN+rVV10 (30 atoms): 943 s on 16 vCPUs (AMD EPYC).", "a film's HSE06 single point in VASP, after one in r²SCAN+rVV10 (30 atoms): 4,496 s on 32 vCPUs (AMD EPYC).", "a crystal's HSE06 single point in VASP, after one in r²SCAN+rVV10 (5 atoms): 1,237 s on 16 vCPUs (AMD EPYC).", "a molecule's r²SCAN+rVV10 relaxation in VASP, and its single points in the other functionals (3 atoms): 457 s on 16 vCPUs (AMD EPYC)."]}